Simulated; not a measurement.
{"film": "amorphous In–Ga–Zn oxide (In:Ga:Zn = 3:1:2)", "defect": "none", "method": "Plane-wave PAW DFT in VASP 6.6.1, with the potentials In_d, Ga_d_GW, Zn, O and H, at 450 eV, in a periodic amorphous cell of about 72 metal atoms, made self-consistent at the one k-point (¼, ¼, ¼). Each run begins with a rough one in PBEsol, which in a charged cell gives a BRMIX warning, as it starts from neutral atoms. Every run is a single point at a structure that r²SCAN relaxed in our DFT code, in a cell that a learned potential had quenched. r²SCAN and LAK are meta-GGAs, and HSE06 is a screened hybrid. A shift is a core electron's binding energy, as XPS sees it, less its element's mean in the perfect cell. An initial-state shift has no hole, and is that of the depth of r²SCAN's 1s level, for the metals too. A shift with the hole comes from the cost in total energy of taking an electron from one atom's O 1s, In 3d, Ga 2p or Zn 2p shell and out of the cell, while the valence electrons relax, without spin, and the atoms and the other core electrons are held. That cost less the 1s level's depth is set against its mean over eight O, or two atoms of that metal, drawn at random from the perfect cell, and the difference is added to the initial-state shift. So a cell's drawn atoms of one element have the same mean shift in every method, and the methods' agreement on the metals is partly by construction. The crystals were relaxed in r²SCAN in VASP, and then run likewise. In, Ga and Zn count as bonded to O within 2.65, 2.35 and 2.5 Å, and to H within 2.45, 2.2 and 2.25, and H to O within 1.3.", "film's_making": "The film is modelled by 7 cubic, periodic and stoichiometric cells of 168 atoms, with no surface and no hydrogen of their own. A learned potential cooled each from a melt, at 10 K/ps from 1,900 to 700 K, at no pressure. 1 more of this film's cells was dropped for beginning to crystallise. r²SCAN relaxed the cells to zero pressure, though a cube keeps a shear stress of about 1 GPa, and aged them: it put a vacancy (neutral, and +2) or a proton at each O, or a hydride beside each metal atom, relaxed, undid that and relaxed again, and kept any form that was over 0.04 eV lower with no O–O or metal–metal bond. A wider search can still find lower ones. A sputtered or ALD film isn't made so, and its structure may differ.", "known_errors": "An initial-state shift can have the wrong sign beside a defect: in our first 450 or so defects, r²SCAN's hole added 0.4 to 1.0 eV at a hydroxyl, and took 0.3 to 1.0 eV from a metal with trapped electrons, 0.2 ± 0.1 from a hydride's metal and 0.1 ± 0.2 from an O beside a vacancy. Beside a charged defect that was alone, with no free carriers, the shifts would be roughly 0.2 eV higher for each positive charge and lower for each negative one, which can be 100% of them, and that isn't added. The few drawn atoms leave the zero of the shifts with a hole unsure by about 0.04 eV, or 8% of a shift of 0.5 eV. In five defects' cells, a cutoff of 600 eV or four k-points moved r²SCAN's shifts by at most 0.01 eV, or 2% of their mean size. Between gases, such shifts were within about 5% of those of PySCF with all electrons, though each metal had only two or three gases. No larger cell was tried, and no second code has repeated a film.", "lab_check": "Against hydroxyls' measured O 1s shifts in eight crystalline hydroxides and oxyhydroxides, r²SCAN's were 14% (0.16 eV) off on average, mostly too small, which passes our bar of 25%. LAK's and HSE06's were 12% off. In amorphous InGaZnO₄, ZnGa₂O₄ and ZnAl₂O₄, seven separations of O 1s from a metal's line, less the same in that metal's own oxide, were 92% (0.23 eV) off in r²SCAN, which misses that bar, though the sources themselves scatter by 0.1 to 0.3 eV. The shifts of metal–metal bonds in GaSe and InSe had the right sign and were 33% too small, but are too few for a test. No shift at a vacancy or a hydride was checked.", "series": "XPS shifts: perfect cells of amorphous In–Ga–Zn oxide (In:Ga:Zn = 3:1:2)", "cell": {"name": "cell 6", "atoms": "In36 Ga12 Zn24 O96", "side_Å": 12.86, "film's_density_g/cm³": 6.19}, "atoms": [{"line": "In 3d of atom 9", "neighbours": "O at 2.08, 2.10, 2.12, 2.18 and 2.19 Å; nearest metal Zn at 3.04 Å", "initial-state_shift_in_r²SCAN_eV": -0.15, "shift_with_the_hole_eV": {"r²SCAN": -0.15, "LAK": -0.17, "HSE06": -0.13}}, {"line": "In 3d of atom 10", "neighbours": "O at 2.05, 2.12, 2.18, 2.23, 2.27 and 2.35 Å; nearest metal Zn at 3.07 Å", "initial-state_shift_in_r²SCAN_eV": -0.09, "shift_with_the_hole_eV": {"r²SCAN": -0.09, "LAK": -0.06, "HSE06": -0.1}}, {"line": "Ga 2p of atom 39", "neighbours": "O at 1.83, 1.84, 1.87 and 1.89 Å; nearest metal Ga at 2.78 Å", "initial-state_shift_in_r²SCAN_eV": 0.08, "shift_with_the_hole_eV": {"r²SCAN": 0.1, "LAK": 0.08, "HSE06": 0.1}}, {"line": "Ga 2p of atom 44", "neighbours": "O at 1.87, 1.92, 1.93, 1.95 and 2.00 Å; nearest metal In at 2.97 Å", "initial-state_shift_in_r²SCAN_eV": -0.07, "shift_with_the_hole_eV": {"r²SCAN": -0.09, "LAK": -0.08, "HSE06": -0.09}}, {"line": "Zn 2p of atom 66", "neighbours": "O at 1.91, 1.94, 1.98 and 2.08 Å; nearest metal Ga at 2.88 Å", "initial-state_shift_in_r²SCAN_eV": -0.35, "shift_with_the_hole_eV": {"r²SCAN": -0.29, "LAK": -0.29, "HSE06": -0.3}}, {"line": "Zn 2p of atom 68", "neighbours": "O at 1.87, 1.92, 2.02 and 2.05 Å; nearest metal In at 2.92 Å", "initial-state_shift_in_r²SCAN_eV": 0.35, "shift_with_the_hole_eV": {"r²SCAN": 0.29, "LAK": 0.29, "HSE06": 0.31}}, {"line": "O 1s of atom 73", "neighbours_(and_how_many_O_each_metal_has)": "Zn at 1.98 Å (4 O), Zn at 2.08 Å (4 O), In at 2.14 Å (6 O), In at 2.16 Å (6 O)", "initial-state_shift_in_r²SCAN_eV": -0.04, "shift_with_the_hole_eV": {"r²SCAN": -0.08, "LAK": -0.09, "HSE06": -0.09}}, {"line": "O 1s of atom 110", "neighbours_(and_how_many_O_each_metal_has)": "Zn at 1.98 Å (4 O), Zn at 1.99 Å (5 O), In at 2.12 Å (6 O), In at 2.26 Å (5 O)", "initial-state_shift_in_r²SCAN_eV": 0.08, "shift_with_the_hole_eV": {"r²SCAN": 0.02, "LAK": 0.0, "HSE06": 0.0}}, {"line": "O 1s of atom 125", "neighbours_(and_how_many_O_each_metal_has)": "Ga at 1.86 Å (4 O), Zn at 1.86 Å (4 O), In at 2.18 Å (6 O)", "initial-state_shift_in_r²SCAN_eV": -0.06, "shift_with_the_hole_eV": {"r²SCAN": 0.04, "LAK": 0.05, "HSE06": 0.03}}, {"line": "O 1s of atom 130", "neighbours_(and_how_many_O_each_metal_has)": "Ga at 1.89 Å (4 O), Zn at 2.06 Å (6 O), Ga at 2.12 Å (5 O), In at 2.14 Å (5 O)", "initial-state_shift_in_r²SCAN_eV": -0.14, "shift_with_the_hole_eV": {"r²SCAN": 0.02, "LAK": 0.03, "HSE06": 0.02}}, {"line": "O 1s of atom 140", "neighbours_(and_how_many_O_each_metal_has)": "Zn at 1.87 Å (4 O), Ga at 1.97 Å (5 O), In at 2.13 Å (6 O), In at 2.34 Å (7 O)", "initial-state_shift_in_r²SCAN_eV": 0.13, "shift_with_the_hole_eV": {"r²SCAN": 0.18, "LAK": 0.18, "HSE06": 0.19}}, {"line": "O 1s of atom 153", "neighbours_(and_how_many_O_each_metal_has)": "In at 2.12 Å (5 O), Zn at 2.15 Å (4 O), In at 2.17 Å (6 O), In at 2.29 Å (6 O)", "initial-state_shift_in_r²SCAN_eV": 0.11, "shift_with_the_hole_eV": {"r²SCAN": -0.09, "LAK": -0.08, "HSE06": -0.07}}, {"line": "O 1s of atom 160", "neighbours_(and_how_many_O_each_metal_has)": "Zn at 1.95 Å (4 O), Zn at 2.07 Å (4 O), In at 2.18 Å (5 O), In at 2.22 Å (5 O)", "initial-state_shift_in_r²SCAN_eV": 0.35, "shift_with_the_hole_eV": {"r²SCAN": 0.26, "LAK": 0.23, "HSE06": 0.25}}, {"line": "O 1s of atom 162", "neighbours_(and_how_many_O_each_metal_has)": "Ga at 1.85 Å (4 O), Zn at 2.06 Å (4 O), In at 2.08 Å (5 O)", "initial-state_shift_in_r²SCAN_eV": 0.21, "shift_with_the_hole_eV": {"r²SCAN": 0.3, "LAK": 0.33, "HSE06": 0.33}}], "initial-state_shifts_of_all_its_atoms_in_r²SCAN_eV": {"In": {"atoms": 36, "standard_deviation": 0.24, "least": -0.49, "most": 0.47, "mean_by_neighbours,_where_three_or_more_have_them": {"the 17 with 5 O": 0.12, "the 18 with 6 O": -0.12}}, "Ga": {"atoms": 12, "standard_deviation": 0.19, "least": -0.29, "most": 0.41, "mean_by_neighbours,_where_three_or_more_have_them": {"the 8 with 4 O": 0.07, "the 4 with 5 O": -0.15}}, "Zn": {"atoms": 24, "standard_deviation": 0.26, "least": -0.42, "most": 0.45, "mean_by_neighbours,_where_three_or_more_have_them": {"the 15 with 4 O": 0.07, "the 7 with 5 O": -0.12}}, "O": {"atoms": 96, "standard_deviation": 0.34, "least": -0.92, "most": 1.0, "mean_by_neighbours,_where_three_or_more_have_them": {"the 5 with In2Ga": -0.26, "the 7 with In2GaZn": 0.13, "the 4 with In2Zn": -0.43, "the 13 with In2Zn2": 0.03, "the 5 with In3": -0.28, "the 8 with In3Ga": 0.29, "the 15 with In3Zn": -0.04, "the 6 with In4": -0.04, "the 3 with InGa2": 0.2, "the 7 with InGaZn": 0.03, "the 10 with InGaZn2": 0.33, "the 4 with InZn3": -0.31}}}, "mean_binding_energy_of_O_1s_less_a_metal_line's,_less_the_same_in_its_crystalline_oxide_eV": {"In 3d, against In₂O₃": {"r²SCAN": -0.05, "LAK": -0.04, "HSE06": -0.08}, "Ga 2p, against β-Ga₂O₃": {"r²SCAN": -0.36, "LAK": -0.37, "HSE06": -0.36}, "Zn 2p, against ZnO": {"r²SCAN": -0.39, "LAK": -0.33, "HSE06": -0.35}}, "mean_seconds_for_one_hole_on_16_vCPUs,_with_the_last_two_starting_from_r²SCAN's_orbitals": {"the start in PBEsol": 232, "r²SCAN": 386, "LAK": 516, "HSE06": 2691}, "run_times": ["r²SCAN ground state, with core levels and field gradients, in VASP (168 atoms): 914 s on 16 vCPUs (Intel Xeon).", "single points with a core hole in r²SCAN, then LAK, then HSE06, in VASP, 14 runs (168 atoms): 2,508 to 5,277 s each on 16 vCPUs (AMD EPYC, Intel Xeon).", "LAK ground state, with core levels and field gradients, in VASP (168 atoms): 551 s on 16 vCPUs (AMD EPYC).", "HSE06 ground state, with core levels and field gradients, in VASP (168 atoms): 3,213 s on 16 vCPUs (AMD EPYC)."]}